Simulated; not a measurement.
{"formula": "Pd14AgAl", "space_group": "Amm2", "property": "Bader charges", "method": {"name": "r²SCAN, with Bader's analysis of the density", "program": "our DFT code", "known_error": "In our tests on over 100 crystals, our DFT code's and VASP's mean charges of an element differed by 0.01 e in the median, and by about 0.3 e at most, in perchlorates, where our DFT code's match a calculation with all the electrons."}, "notes": ["Sites are numbered by element in the order of the structure's list, and are given only where an element's atoms differ by 0.05 e or more.", "A Bader charge is not an oxidation state: in a salt it's usually smaller, and in an alloy it also counts how the atoms share the space.", "Our own script averages the atoms' charges, and gives any maximum of the density on a bond between two like atoms of a non-metal or metalloid to those atoms.", "Electrons between the atoms, as in an electride, count as an atom's unless the density has a maximum there."], "caution": "The crystal's structure or ground state is in some doubt; see the notes after the results.", "structure": {"cell": {"a": 9.049, "b": 5.555, "c": 9.538}, "sites": [["Pd", "2a", 0, 0, 0], ["Pd", "2a", 0, 0, 0.4997], ["Pd", "4c", 0.2473, 0, 0.6669], ["Pd", "4c", 0.2556, 0, 0.1689], ["Pd", "4d", 0, 0.2489, 0.2502], ["Pd", "4e", 0.5, 0.2478, 0.5849], ["Pd", "8f", 0.2542, 0.2461, 0.4165], ["Ag", "2b", 0.5, 0, 0.8336], ["Al", "2b", 0.5, 0, 0.336]], "relaxed_in": "r²SCAN", "starting_structure": "a calculated one from the Alexandria database"}, "values": {"mean_charges_e": {"Pd": -0.12, "Ag": -0.01, "Al": 1.73}, "charges_of_unlike_sites_e": {"Pd1": -0.02, "Pd2": -0.01, "Pd3": -0.02, "Pd4": -0.17, "Pd5": -0.02, "Pd6": -0.29, "Pd7": -0.18}, "mean_basin_volumes_Å3": {"Pd": 15.5, "Ag": 15.2, "Al": 7.4}}, "ground_state": {"method": "r²SCAN", "program": "our DFT code", "energy_above_hull_meV_per_atom": 42, "magnetic_order": "ferromagnetic", "kind_of_order_is_decided_in_this_method": false}, "notes_on_the_results": {"notes": ["The remaining notes are on the crystal's structure and ground state.", "The magnetic order is undecided, since the lowest states are too close to rank with confidence. DFT often gives a metal weak moments that the real one lacks, so this one's may not be real."]}, "run_times": {"this_property": ["Our DFT code, r²SCAN single point with Bader charges (16 atoms, 960 k-points, spin-polarised): 6.6 min on 16 vCPUs (Intel Xeon)."]}}